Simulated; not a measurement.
{"formula": "LiGaPo2", "space_group": "I-42d", "property": "effective masses", "method": {"name": "r²SCAN+rVV10 without spin–orbit coupling or phonons, as the bare bands' conductivity masses, averaged over each edge's carriers at 300 K", "program": "The DFT code and BoltzTraP2 26.3.1", "known_error": "In our tests on two lead chalcogenides, of whose gaps spin–orbit coupling takes much, masses without it were about four times the measured ones or more."}, "notes": ["A carrier's mass is the harmonic mean over directions.", "The distance to the next band is the least at one k-point, among the states within 0.1 eV of the edge.", "The remaining notes are on the crystal's structure and ground state.", "Nearly all the compounds of Po from which the hull is built are copies of like elements' compounds, so a missing competing phase is likelier than usual.", "The ground state's two gaps alone don't show whether spin–orbit coupling has inverted the bands.", "Without spin–orbit coupling, the gap in r²SCAN+rVV10 of a compound of Pb, Bi or Po can be far wider than the real one, as it is in PbTe and Bi₂Te₃.", "With spin–orbit coupling a gap in r²SCAN+rVV10 is usually too narrow, unless the bands are inverted, so it needn't be nearer the real one than the gap without."], "caution": "Some of these results are doubtful; see the notes after them.", "structure": {"cell": {"a": 6.534, "c": 12.141}, "sites": [["Li", "4a", 0, 0, 0], ["Ga", "4b", 0, 0, 0.5], ["Po", "8d", 0.2619, 0.25, 0.125]], "relaxed_in": "r²SCAN+rVV10", "starting_structure": "a calculated one, made by putting other elements into a structure from the Materials Project or the Crystallography Open Database, with its cell estimated from like compounds, by learned potentials and a fit to DFT's volumes"}, "values": {"electron_mass_mₑ": 0.14, "electron_masses_by_direction_mₑ": {"in the ab plane": 0.14, "along c": 0.13}, "electron_density_of_states_mass_mₑ": 0.13, "effective_density_of_conduction_states_at_300_K_per_cm3": 1.2e+18, "conduction_bottom_at": "Γ", "distance_to_the_next_conduction_band_eV": 1.01, "hole_mass_mₑ": 0.42, "hole_masses_by_direction_mₑ": {"in the ab plane": 0.57, "along c": 0.28}, "hole_density_of_states_mass_mₑ": 0.43, "effective_density_of_valence_states_at_300_K_per_cm3": 7.1e+18, "valence_top_at": "Γ", "distance_to_the_next_valence_band_eV": 0.15}, "ground_state": {"method": "r²SCAN+rVV10", "program": "dft", "energy_above_hull_meV_per_atom": 18, "magnetic_order": "none"}, "notes_on_the_results": {"notes": ["Spin–orbit coupling, which is left out, takes much of HSE06's gap, so the real masses may be far from these, and even several times lighter.", "Spin–orbit coupling may invert these bands, which would make these masses false."]}, "run_times": {"this_property": ["r²SCAN+rVV10 single point with band energies (8 atoms, 32 k-points, bands at 27 k-points): 46 s on 4 vCPUs (Intel Xeon).", "r²SCAN+rVV10 single point with band energies, 5 runs (8 atoms, 32 k-points): from 23 s (bands at 121 k-points) to 62 s (bands at 320 k-points) on 16 vCPUs, summing to 2.9 min.", "BoltzTraP2, band interpolation and Boltzmann transport (8 atoms, 5 bands, 552 irreducible k-points): 9 s on 4 vCPUs (AMD EPYC).", "Together these used 51 vCPU-minutes."]}}